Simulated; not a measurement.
{"formula": "C6H16Cl2N12O", "space_group": "Cmc2_1", "property": "band gap", "method": {"name": "HSE06, without phonons or spin–orbit coupling, but for the values that name the coupling", "program": "dft", "known_error": "In our tests on crystals of molecules or rare-gas atoms, HSE06's gap was 2 to 4.6 eV narrower than our G₀W₀'s and 3.8 narrower than one measured band gap, though 0.3 above one edge of absorption."}, "notes": ["Whether the gap is direct is left open, since the calculated cell is nearly 2 copies of a smaller one, whose bands it folds together."], "values": {"band_gap_eV": 5.64, "gap_type": null, "least_direct_gap_eV": null, "band_gap_with_spin_orbit_eV": 5.64}, "structure": {"cell": {"a": 16.577, "b": 12.138, "c": 6.799}, "sites": [["C", "8b", 0.1949, 0.0859, 0], ["C", "8b", 0.1967, 0.1086, 0.4987], ["C", "8b", 0.1943, 0.4907, 0.1006], ["H", "4a", 0, 0.2635, 0.7194], ["H", "4a", 0, 0.3251, 0.917], ["H", "8b", 0.0895, 0.4204, 0.1938], ["H", "8b", 0.0897, 0.4358, 0.6937], ["H", "8b", 0.0959, 0.171, 0.9198], ["H", "8b", 0.1018, 0.2032, 0.4047], ["H", "8b", 0.0992, 0.0104, 0.4096], ["H", "8b", 0.1762, 0.2515, 1.0145], ["H", "8b", 0.1833, 0.2749, 0.5078], ["O", "4a", 0, 0.3375, 0.7748], ["N", "8b", 0.1192, 0.4923, 0.1673], ["N", "8b", 0.1533, 0.177, 0.9706], ["N", "8b", 0.1583, 0.0119, 0.4555], ["N", "8b", 0.1578, 0.2014, 0.4663], ["N", "8b", 0.2287, 0.3912, 0.0704], ["N", "8b", 0.2306, 0.411, 0.5704], ["Cl", "4a", 0, 0.0744, 0.7354], ["Cl", "4a", 0, 0.2823, 0.2335]], "relaxed_in": "r²SCAN+rVV10", "starting_structure": "a measured one from the Crystallography Open Database"}, "ground_state": {"method": "r²SCAN+rVV10", "program": "dft", "energy_above_hull_meV_per_atom": 20, "band_gap_eV": 4.7, "magnetic_order": "none"}, "notes_on_the_results": {"notes": ["Spin–orbit coupling doesn't change the gap in r²SCAN on this structure, and so is taken not to change HSE06's.", "The remaining notes are on the crystal's structure and ground state.", "Its volume ends 5% smaller than in the measured structure from which it began. The calculation leaves out thermal and zero-point expansion."]}, "run_times": {"this_property": ["HSE06 single point with band energies (74 atoms, 8 k-points, bands at 2 k-points): 55 s on 16 vCPUs (Intel Xeon).", "r²SCAN single point, 2 runs (74 atoms): 13 s (54 k-points) and 20 s (16 k-points) on 16 vCPUs.", "r²SCAN single point with band energies, 2 runs (74 atoms, 16 k-points): 31 s (bands at 11 k-points) and 47 s (bands at 32 k-points) on 16 vCPUs (Intel Xeon).", "r²SCAN+SOC single point with band energies (74 atoms, 16 k-points, with a search for the band edges over many further k-points): 4.9 min on 16 vCPUs (Intel Xeon).", "Together these used 2.0 vCPU-hours.", "Of these, the runs added for a study of the band edges with spin–orbit coupling (methods run: r²SCAN, r²SCAN+SOC) used 1.8 vCPU-hours.", "A calculation may also rest on runs that weren't added for it."]}}